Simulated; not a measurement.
{"formula": "Y2HfPt2", "space_group": "P4/mbm", "property": "plasma frequency and Fermi velocity", "method": {"name": "r²SCAN", "program": "The DFT code and BoltzTraP2 26.3.1", "known_error": "In our tests on 28 metals, its plasma frequencies missed the measured ones by 13% in the median and were mostly too high, most of all in the magnets Fe and FeSn, at 1.7 and 2.6 times the measured."}, "notes": ["BoltzTraP2 interpolated the bands from 1526 irreducible k-points. The sums over the Fermi surface are at 300 K, without spin–orbit coupling. The plasma frequency is Drude's, unscreened. All electrons are taken to have one mean free path λ, which isn't calculated. Correlations that make electrons heavier are left out."], "structure": {"cell": {"a": 7, "c": 4.585}, "sites": [["Y", "4g", 0.17, 0.67, 0], ["Hf", "2b", 0, 0, 0.5], ["Pt", "4h", 0.3597, 0.8597, 0.5]], "relaxed_in": "r²SCAN", "starting_structure": "a calculated one from the Alexandria database"}, "values": {"plasma_frequency_eV": 3.19, "rms_fermi_velocity_1e5_m_per_s": 3.32, "resistivity_times_mean_free_path_1e-16_ohm_m2": 18.0, "lowest_plasma_frequency_eV": 3.02, "highest_plasma_frequency_eV": 3.27, "resistivity_times_mean_free_path_along_best_axis_1e-16_ohm_m2": 17.9, "resistivity_times_mean_free_path_along_worst_axis_1e-16_ohm_m2": 18.3}, "ground_state": {"method": "r²SCAN", "program": "dft", "energy_above_hull_meV_per_atom": 97, "magnetic_order": "none"}, "notes_on_the_results": {"notes": ["The plasma frequency is 3.27 eV in the ab plane and 3.02 along c, with a root mean square of 3.19. On their own k-mesh, these sums have 0.79 states per eV and atom at the Fermi level.", "The resistivity times λ is 17.9 × 10⁻¹⁶ Ω m² in the ab plane and 18.3 along c, with a harmonic mean of 18.0."]}, "run_times": {"this_property": ["r²SCAN single point with band energies (10 atoms, 192 k-points, bands at 45 k-points): 12 s on 4 vCPUs (AMD EPYC).", "r²SCAN single point with band energies, 9 runs (10 atoms, 192 k-points): from 8 s (bands at 250 k-points) to 43 s (bands at 763 k-points) on 16 vCPUs, summing to 3.7 min.", "BoltzTraP2, band interpolation and Boltzmann transport, 5 runs (10 atoms, 8 bands): from 3 s (45 irreducible k-points) to 18 s (1,526 irreducible k-points) on 4 vCPUs (AMD EPYC), summing to 34 s.", "Together these used 62 vCPU-minutes."]}}